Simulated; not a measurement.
{"formula": "RbSn2(PO4)3", "space_group": "R-3", "property": "point defect", "of": {"defect": "N on O's site", "site": ["O", "18f", 0.0896, 0.8593, 0.7042]}, "method": {"name": "HSE06 supercell at one k-point, with the atoms held where r²SCAN left them after a search in PBEsol, and corrected for its size", "program": "VASP 6.6.1, with our DFT code for the band gap and the permittivities, and pydefect 0.10.1 for the correction"}, "notes": ["VASP then ran HSE06 on three of the defect's structures and on the perfect cell, with the atoms held. Those are the states that were stable in r²SCAN or might become so, and the hybrid hasn't tested any other charge. The valence-band top is the perfect cell's highest level, moved by r²SCAN's step from its k-point to the true top, and the gap of 5.7 eV is HSE06's by our DFT code. These values leave out spin–orbit coupling, which hardly changes the ground state's gap.", "Each charge's spin was chosen at a k-point that splits degenerate levels, and in PBEsol unless another came close there, so a higher one may be the true one. Only the nearest neighbours are listed, so longer bonds may be left out.", "The remaining notes are on the crystal's structure and ground state.", "The gap in r²SCAN is typically 20 to 30% too narrow, by our tests."], "caution": "Some of these results are doubtful; see the notes after them.", "structure": {"cell": {"a": 8.332, "c": 24.115}, "sites": [["Rb", "3a", 0, 0, 0], ["Rb", "3b", 0, 0, 0.5], ["Sn", "6c", 0, 0, 0.1493], ["Sn", "6c", 0, 0, 0.3443], ["P", "18f", 0.0017, 0.2894, 0.2505], ["O", "18f", 0.0299, 0.8265, 0.0955], ["O", "18f", 0.0392, 0.2174, 0.1965], ["O", "18f", 0.0743, 0.8557, 0.3964], ["O", "18f", 0.0896, 0.8593, 0.7042]], "relaxed_in": "r²SCAN", "starting_structure": "a measured one from the Crystallography Open Database"}, "values": {"host_band_gap_eV": 5.7, "stable_charges": [1, 0, -1], "transition_levels": [{"charges": "+1/0", "above_valence_band_eV": 1.32, "below_conduction_band_eV": 4.38}, {"charges": "0/-1", "above_valence_band_eV": 3.1, "below_conduction_band_eV": 2.6}]}, "ground_state": {"method": "r²SCAN", "program": "our DFT code", "energy_above_hull_meV_per_atom": 0, "magnetic_order": "none"}, "notes_on_the_results": {"notes": ["Charges from +1 to −1 were calculated, in a supercell of 108 atoms whose images lie 9.4 Å apart. There, at one mean-value k-point, away from Γ, VASP relaxed 13 defect structures with PBEsol, and then, with r²SCAN, the best at each charge that the defect held. A relaxation stops, often at its first step in the second functional, once it is predicted to gain under 4 meV more in the first or 8 meV in the second, and that gain is counted. One that runs out of steps may have up to 50 meV left. The size correction (after Kumagai and Oba) uses a static permittivity of 6.7. Of three sites it is on the one that is lowest at a charge of −1, by 0.04 and 0.10 eV in PBEsol. Its other charges were started only there, and on another site its levels may differ. Of the four sites that O has, only three were calculated.", "As the Fermi level rises through the gap, the defect's charge goes from +1 to 0, then −1. (+1/0) lies 1.32 eV above the valence-band top and 4.38 eV below the conduction-band bottom. (0/−1) lies 3.10 eV above the valence-band top and 2.60 eV below the conduction-band bottom.", "Counting from the valence-band top, the study from r²SCAN's energies, in the same gap, has (+1/0) at 1.39 eV; (0/−1) at 3.16 eV.", "At a charge of −1, it has 1 P at 1.55 Å and 1 Sn at 1.98 Å, where O had 1 P at 1.54 Å and 1 Sn at 2.04 Å. At a charge of 0, with one unpaired electron and 80% of the atoms' spin on one N, it has 1 P at 1.63 Å and 1 Sn at 2.09 Å, where O had 1 P at 1.54 Å and 1 Sn at 2.04 Å. At a charge of +1, with two unpaired electrons and 77% of the atoms' spin on one N, it has 1 P at 1.67 Å and 1 Sn at 2.21 Å, where O had 1 P at 1.54 Å and 1 Sn at 2.04 Å.", "At a charge of +1, HSE06 leaves a force of 0.8 eV/Å, net of any in the perfect cell, on an atom, so that state might gain up to some tenths of an eV by relaxing.", "HSE06 often makes so wide a gap too narrow, by a few tenths of an eV or, in the widest, by over 2 eV, so levels may lie further from one edge or both than is given, and one just inside the true gap may be missed."], "on_the_method": {"known_error": "Only two deep acceptors' levels were checked, which were 0.06 and 0.13 eV deeper than measured."}}, "run_times": {"this_property": ["Our DFT code, r²SCAN single point (36 atoms, 25 k-points): 11 s on 4 vCPUs (AMD EPYC).", "Our DFT code, HSE06 single point (36 atoms, 16 k-points): 59 s on 16 vCPUs (AMD EPYC).", "Our DFT code, r²SCAN single point with band energies (36 atoms, 50 k-points, bands at 4 k-points): 9 s on 16 vCPUs (AMD EPYC).", "Our DFT code, r²SCAN DFPT Γ-point phonons, permittivity and Born charges with their ground state (36 atoms, 25 k-points, further k-points of its own for the field's response): 83 s on 16 vCPUs (AMD EPYC).", "pydefect, finite-size charge corrections, 14 runs: 2 to 4 s each on 4 vCPUs (AMD EPYC), summing to 37 s.", "Its runs, timed or not, include those on the perfect crystal, and the semilocal search for the defect's structures."]}}